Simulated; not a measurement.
{"material": "Pca2₁ ZrO₂(100) on Pnma NiSi(001)", "what": "A dielectric film's permittivity, and the inverse capacitance of its ideal interface, calculated in r²SCAN+rVV10", "check_against_measurements": "The interface capacitance from this method failed its check against measurements, so it is only an ideal, abrupt interface's and shouldn't be taken for a real device's. On six measured capacitors it did worse than guessing, being about 60 m²/F too low for two of amorphous Al₂O₃, for which sapphire stood in, and from 7 too low to 9 too high for the others. The permittivities were far better than guessing, but also missed the bars that were set beforehand: the static one through a few crystals with soft modes, and the electronic one narrowly.", "cell": {"method": "Both lattices are from r²SCAN+rVV10 in VASP, and the electrode is strained to fit the film. This is the pair's smallest fit, whose faces needn't be those that would grow. The learned potential PET-MAD, with D3's dispersion, relaxed 32 placings and chose the endings and how the two lie. r²SCAN+rVV10 in our DFT code then relaxed the stack to 0.01 eV/Å, within any symmetry that it nearly had, and with the electrode's last 3 Å held where that potential left it. The DFT runs have no spin. It wasn't searched for unstable modes, and nothing tests whether the two would react.", "film": {"bulk_lattice_lengths_A": [5.272, 5.064, 5.085], "atoms": 108, "thickness_between_outer_atoms_A": 23.2, "plane_at_the_interface_before_relaxing": "2 O"}, "electrode": {"bulk_lattice_lengths_A": [5.109, 3.329, 5.567], "atoms": 60, "thickness_between_outer_atoms_A": 12.5, "plane_at_the_interface_before_relaxing": "3 Si", "strain_in_the_plane": "+1.4% and −0.5%"}, "shortest_distance_across": "1.71 Å, from the electrode's Si to the film's O"}, "definitions": "The permittivity is along the film's normal. For a film of thickness t, 1/C per area is t/(ε ε₀) plus this one interface's inverse capacitance, and a capacitor's other interface adds its own. t counts from where the film would begin if all its atoms had the density of its middle, and each Å by which that plane is moved into the film adds 11.29/ε m²/F. A negative value only means that the film acts thinner than t. The added oxide thickness is the same quantity in Å of SiO₂. The electrode's imperfect screening is included. A small part of that, the Fermi level's rise within its bands, was worked out from its levels outside the program. Here t counts from 1.02 Å above the electrode's highest atom. Our DFT code's own output counts t from the input's dielectric_boundary, midway between the two sides, and lacks that small part, so it prints another value.", "with_relaxed_ions": {"method": "r²SCAN+rVV10, on 5×3 k-points with 0.15 eV of Gaussian smearing. A charged sheet over the film draws in 3×10¹² electrons per cm², and the values come from a straight line through the potential's change in the film. The ions relax in its field, at 0 K, with the film free along its normal and in shear but clamped in its plane. Constant forces cancel those that the first relaxation left.", "program": "Our DFT code (PAW, 500 eV)", "known_error": "The permittivity was a median of 4% from measurements at room temperature, on 39 crystals, but four of the five measured above 30 came out 18 to 110% too high. The inverse capacitance failed its check, and in trials on about 40 stacks a thicker film, a tighter relaxation or an electrode's finer k-mesh moved it by up to 0.8 m²/F, but for one that then fell into another structure.", "warnings": ["Some of these results are doubtful; see the notes after them."], "errors_from_the_lines_bend_and_any_leak_alone": {"permittivity": 0.3, "inverse_capacitance_m2_per_F": 0.09}, "static_permittivity": 21.0, "inverse_interface_capacitance_m2_per_F": 0.4, "added_oxide_thickness_A": 0.2, "notes_on_the_results": {"warnings": ["The gate stack's results may be inaccurate because the permittivity varies by 1.4% near the middle of the film. Use a thicker film of one material."]}}, "with_frozen_ions": {"method": "r²SCAN+rVV10, on 5×3 k-points with 0.15 eV of Gaussian smearing. A charged sheet over the film draws in 3×10¹² electrons per cm², and the values come from a straight line through the potential's change in the film. The ions are frozen.", "program": "Our DFT code (PAW, 500 eV)", "known_error": "The permittivity was 5% too high on average, against 36 measured crystals. This inverse capacitance wasn't compared with measurements. A k-mesh twice as fine moved it by up to 0.3 m²/F on ten electrodes. VASP repeated it within 0.5 on five of the six stacks that had a value in both codes.", "warnings": ["Some of these results are doubtful; see the notes after them."], "errors_from_the_lines_bend_and_any_leak_alone": {"permittivity": 0.03, "inverse_capacitance_m2_per_F": 0.2}, "electronic_permittivity": 4.91, "inverse_interface_capacitance_m2_per_F": -0.2, "added_oxide_thickness_A": -0.1, "notes_on_the_results": {"warnings": ["The gate stack's results may be far off because 0.1% of the carriers leaked into the film. Try fewer carriers or a smaller smearing width. If the film atoms closest to the channel are conducting, move dielectric_boundary past them."]}}, "bulk_crystal": {"method": "The dielectric response of the film's bulk crystal in r²SCAN+rVV10, along the film's normal, at 0 K and in a fixed cell", "program": "our DFT code", "known_error": "Against measurements, the electronic value was 5% too high on average (41 crystals). The static one was a median of 5% off (43), but up to 60% too high where a mode is soft, and over three times too high in rutile.", "pressure_at_this_lattice_GPa": -0.3, "static_permittivity": 21.5, "electronic_permittivity": 4.96}, "structure": {"about": "As relaxed above. The first 108 atoms are the film's.", "cell_in_the_plane_A": [[0.0, 5.085], [-10.128, 0.0]], "symbols": "O O Zr Zr O O O O Zr Zr O O O O Zr Zr O O O O Zr Zr O O O O Zr Zr O O O O Zr Zr O O O O Zr Zr O O O O Zr Zr O O O O Zr Zr O O O O Zr Zr O O O O Zr Zr O O O O Zr Zr O O O O Zr Zr O O O O Zr Zr O O O O Zr Zr O O O O Zr Zr O O O O Zr Zr O O O O Zr Zr O O Si Ni Ni Si Si Ni Ni Si Si Ni Ni Si Si Ni Ni Si Si Ni Ni Si Si Ni Ni Si Si Ni Ni Si Si Ni Ni Si Si Ni Ni Si Si Ni Ni Si Si Ni Ni Si Si Ni Ni Si Si Ni Ni Si Si Ni Ni Si Si Ni Ni Si", "positions_A": "-10.05 3.81 43.06; -2.50 1.12 42.89; -3.79 2.53 42.13; -1.18 5.01 41.97; -2.29 3.48 41.25; -4.92 1.25 41.03; -4.92 3.78 40.46; -2.26 0.86 40.17; -1.17 2.52 39.52; -3.81 5.04 39.25; -2.78 3.33 38.62; -0.10 1.24 38.25; -0.12 3.77 37.88; -2.79 0.76 37.47; -3.83 2.52 36.88; -1.15 -0.04 36.58; -2.17 3.27 36.00; -4.85 1.23 35.55; -4.85 3.77 35.27; -2.16 0.71 34.81; -1.15 2.51 34.24; -3.84 -0.03 33.93; -2.83 3.24 33.37; -0.14 1.23 32.89; -0.15 3.77 32.65; -2.83 0.70 32.16; -3.84 2.51 31.61; -1.14 -0.03 31.29; -2.15 3.24 30.74; -4.84 1.23 30.24; -4.84 3.78 30.02; -2.15 0.69 29.52; -1.15 2.51 28.97; -3.84 -0.03 28.65; -2.84 3.24 28.10; -0.14 1.23 27.61; -0.15 3.77 27.37; -2.83 0.71 26.89; -3.84 2.51 26.33; -1.15 -0.02 26.01; -2.17 3.27 25.44; -4.86 1.23 25.01; -4.86 3.76 24.73; -2.16 0.74 24.27; -1.11 2.50 23.66; -3.81 5.03 23.43; -2.77 3.29 22.79; -0.07 1.23 22.37; -0.17 3.79 21.99; -2.80 0.77 21.69; -3.86 2.39 21.14; -1.20 -0.06 20.66; -2.86 3.80 20.00; -5.04 1.33 19.90; -4.99 3.81 43.06; -7.57 1.12 42.89; -8.85 2.53 42.13; -6.25 5.01 41.97; -7.35 3.48 41.25; -9.99 1.25 41.03; -9.98 3.78 40.46; -7.32 0.86 40.17; -6.23 2.52 39.52; -8.88 5.04 39.25; -7.85 3.33 38.62; -5.17 1.24 38.25; -5.18 3.77 37.88; -7.85 0.76 37.47; -8.90 2.52 36.88; -6.21 -0.04 36.58; -7.23 3.27 35.99; -9.92 1.23 35.55; -9.91 3.77 35.27; -7.23 0.71 34.81; -6.21 2.52 34.24; -8.90 -0.03 33.93; -7.90 3.24 33.37; -5.21 1.23 32.89; -5.21 3.78 32.65; -7.90 0.70 32.16; -8.91 2.51 31.60; -6.21 -0.03 31.29; -7.22 3.24 30.73; -9.90 1.23 30.24; -9.90 3.78 30.01; -7.22 0.70 29.52; -6.21 2.52 28.97; -8.90 -0.03 28.65; -7.90 3.24 28.09; -5.21 1.24 27.61; -5.21 3.78 27.37; -7.90 0.71 26.88; -8.92 2.51 26.33; -6.21 -0.02 26.02; -7.25 3.26 25.43; -9.91 1.23 24.98; -9.91 3.78 24.69; -7.24 0.72 24.21; -6.26 2.54 23.69; -8.90 -0.05 23.33; -7.86 3.31 22.70; -5.20 1.21 22.46; -5.16 3.78 22.06; -7.91 0.76 21.45; -9.01 2.48 20.90; -6.20 0.03 20.84; -7.06 3.37 20.15; -0.66 1.65 19.96; -3.12 0.87 6.00; -1.44 4.49 6.35; -1.43 1.90 7.01; -3.12 3.44 7.45; -1.44 0.20 8.51; -3.12 1.78 9.03; -3.12 4.31 9.70; -1.44 2.72 10.28; -3.13 0.91 11.21; -1.46 4.39 11.80; -1.46 1.85 12.47; -3.13 3.44 13.09; -1.48 0.17 14.00; -3.13 1.77 14.65; -3.15 4.33 15.29; -1.41 2.72 15.83; -3.08 0.84 16.98; -1.37 4.42 17.28; -1.20 1.93 17.99; -3.09 3.52 18.32; -6.50 0.87 6.00; -4.81 4.49 6.35; -4.81 1.90 7.01; -6.50 3.44 7.45; -4.81 0.20 8.51; -6.50 1.78 9.04; -6.49 4.31 9.71; -4.81 2.72 10.28; -6.49 0.90 11.23; -4.80 4.40 11.80; -4.80 1.86 12.48; -6.48 3.46 13.06; -4.79 0.18 14.00; -6.45 1.78 14.57; -6.46 4.35 15.22; -4.82 2.74 15.89; -6.55 0.98 16.84; -5.02 4.40 17.44; -4.78 1.94 18.03; -6.72 3.23 18.48; -9.87 0.87 6.00; -8.19 4.49 6.35; -8.19 1.90 7.01; -9.88 3.44 7.45; -8.19 0.20 8.51; -9.88 1.79 9.04; -9.88 4.31 9.72; -8.18 2.72 10.27; -9.88 0.90 11.24; -8.17 4.40 11.79; -8.18 1.86 12.47; -9.88 3.45 13.00; -8.17 0.18 14.00; -9.92 1.76 14.49; -9.88 4.30 15.15; -8.19 2.74 15.69; -9.87 0.83 16.67; -8.09 4.45 17.16; -8.41 1.96 17.84; -9.73 3.74 18.54"}, "run_times": ["structure search with the learned potential PET-MAD and D3 (168 atoms): 387 s on 16 vCPUs (AMD EPYC).", "r²SCAN+rVV10 relaxation of the stack in our DFT code (168 atoms): 710 s on 32 vCPUs (AMD EPYC).", "r²SCAN+rVV10 gating of the stack with frozen ions in our DFT code (168 atoms): 548 s on 32 vCPUs (AMD EPYC).", "r²SCAN+rVV10 gating of the stack with relaxed ions in our DFT code (168 atoms): 3,157 s on 60 vCPUs (Intel Xeon).", "r²SCAN+rVV10 dielectric response of the bulk crystal in our DFT code (12 atoms): 41 s on 16 vCPUs (AMD EPYC)."]}